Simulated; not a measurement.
{"guest": "F", "face": "Ru(0001)", "about": "F on the face and between the atoms under it. That bears on whether it gathers at the face of a growing film of Ru, or is buried in it. The face was cut from the crystal with a = 2.71, c = 4.28 Å.", "coverage": "1 F atom in the cell, or 1.7 on each nm²", "method": "Plane-wave PAW DFT in VASP 6.6.1, with its usual datasets at 450 eV. rev-vdW-DF2 made the structures, from the proposals of the learned potential PET-MAD. RPBE, BEEF-vdW and r²SCAN+rVV10 are single points on those, with all lengths scaled to each one's own lattice. The face is an ideal one, in a small cell with no other defect, and energies are electronic unless they say otherwise. The slab is Ru54, 10.6 Å thick with its lowest 18 atoms held, in a cell of 0.57 nm² by 24.2 Å. Its k-mesh is 3×3 for structures and 4×4 shifted for energies, which are extrapolated from a Gaussian smearing of 0.2 eV, and have a dipole correction. The slab's runs have no spin, and each state was tested for a magnet from one start in rev-vdW-DF2. Against rev-vdW-DF2's, lengths are +0.9% in RPBE, +0.8% in BEEF-vdW, -0.3% in r²SCAN+rVV10. A depth is measured from the surface that a ball of radius 4 Å traces as it rolls over the film's nuclei. An atom is on the face where that is negative, shallow down to 2.15 Å, and deep from there to 4.3 Å.", "search": "PET-MAD relaxed 65 starts of the atom, on the face and under it, and found 9 minima that leave the other atoms on their sites. DFT relaxed the lowest few of each zone, and also started in up to three shallow holes where PET-MAD has no minimum. A zone's state is the lowest that ended there. Any structure in which whole planes of the film had slid was set aside, even if lower, since these values are for the unfaulted film. PET-MAD then tried 0 bands between near minima, and 48 pushes of the atom. A top is the highest saddle that DFT converged on the lowest route that was found between two states, and was followed down on both sides. A route may begin at any site on the face whose depth is less than −0.8 Å, since moves along the face are taken to be easier. A lower state or route may exist, and a hop this near the face needn't have the bulk's barrier. Last, as a test, each buried state with a film atom over 0.6 Å off its clean site was shaken at random, by about 0.08 Å an atom, and relaxed again. One such shake can miss an unstable state.", "known_errors": ["Our check against measurements, mostly quoted ones, had only lone atoms in pure metals, with no halogen and only two on a lattice site. It added the interstitials' zero-point energies. For the deepest H's energy against the enthalpy of solution in the bulk, in 14 cases (H), rev-vdW-DF2 was off by a mean 0.11 eV (24% of their mean size), and by 21% in the changes between them, which met our mark. The first figure is 42% in RPBE, 52% in BEEF-vdW and 23% in r²SCAN+rVV10. For the face's state against the deepest, beside the enthalpy of segregation, in 15 cases (C, S, Si and H), rev-vdW-DF2 was off by a mean 0.29 eV (23% of their mean size), and by 56% in the changes between them, which missed our mark. The first figure is 25% in RPBE, 25% in BEEF-vdW and 30% in r²SCAN+rVV10. Those on a lattice site were off by 0.70 eV (50%) and 0.75 eV (79%), against measurements that we had marked beforehand as weak.", "For the barriers against measured ones, most of which are of diffusion in the bulk and were set beside the inner hop's, in 15 cases (C, H, N and O), rev-vdW-DF2 was off by a mean 0.24 eV (18% of their mean size), and by 34% in the changes between them, which missed our mark. The first figure is 17% in RPBE, 19% in BEEF-vdW and 19% in r²SCAN+rVV10.", "In random samples, the differences between a case's states and tops moved by a mean 0.01 eV (1% of their mean size) and at most 0.10 eV, in 174 cases, with two more k-points each way in rev-vdW-DF2. Lone atoms' formation energies then moved by a mean 0.01 eV (1% of their mean size) and at most 0.14 eV, in 171 cases. The Bader charges' grid wasn't tested.", "Our DFT code, a second code with its own datasets, differed on the energies between states and tops by a mean 0.02 eV (1% of their mean size) and at most 0.14 eV, in 122 cases, and in r²SCAN+rVV10 by a mean 0.02 eV (1% of their mean size) and at most 0.15 eV, in 122 cases. It didn't repeat the formation energies.", "On lattice sites, a larger slab moved those differences in rev-vdW-DF2 by a mean 0.11 eV (13% of their mean size) and at most 0.53 eV, in 18 cases, and the formation energies by a mean 0.09 eV (5% of their mean size) and at most 0.59 eV, in 20 cases.", "Between the atoms, a larger slab moved those differences in rev-vdW-DF2 by a mean 0.08 eV (4% of their mean size) and at most 0.37 eV, in 9 cases, and the formation energies by a mean 0.05 eV (4% of their mean size) and at most 0.20 eV, in 9 cases.", "With three times the starts, on the same potential, 1 of 119 states and 1 of 15 tops were new or over 0.05 eV lower."], "states": {"on the face": {"formation_energy_eV": {"from": "HF less ½ H2, in the gas", "rev-vdW-DF2": -0.44, "RPBE": -0.13, "BEEF-vdW": -0.39, "r²SCAN+rVV10": -0.57, "range": "0.44 eV, 115% of their mean size", "signs": "agree"}, "in_rev-vdW-DF2": {"depth_Å": -1.97, "height_over_the_clean_face's_outermost_atoms_Å": 1.66, "nearest_neighbours_Å": {"Ru": [2.27, 2.28, 2.28]}, "bader_charge_e": -0.65, "largest_move_of_a_film_atom_Å": 0.03, "strain_energy_of_the_film_without_its_guests_on_the_structures_mesh_eV": 0.02, "wavenumbers_cm-1": "83 99 340", "it_and_its_neighbours_Å": "F 0.00 0.00 1.66; Ru -1.35 0.78 0.00; Ru 0.00 -1.56 0.00; Ru 1.36 0.78 0.00"}}, "shallow": "No minimum was found that leaves the other atoms on their sites. DFT's starts there ended 3 on the face.", "deep": {"formation_energy_eV": {"from": "HF less ½ H2, in the gas", "rev-vdW-DF2": 5.97, "RPBE": 6.29, "BEEF-vdW": 5.93, "r²SCAN+rVV10": 5.88, "range": "0.41 eV, 7% of their mean size", "signs": "agree"}, "energy_over_that_on_the_face_eV": {"rev-vdW-DF2": 6.41, "RPBE": 6.43, "BEEF-vdW": 6.32, "r²SCAN+rVV10": 6.45, "range": "0.13 eV, 2% of their mean size", "signs": "agree"}, "in_rev-vdW-DF2": {"depth_Å": 3.33, "height_over_the_clean_face's_outermost_atoms_Å": -3.42, "nearest_neighbours_Å": {"Ru": [1.97, 1.99, 1.99, 1.99]}, "bader_charge_e": -0.67, "largest_move_of_a_film_atom_Å": 0.61, "strain_energy_of_the_film_without_its_guests_on_the_structures_mesh_eV": 3.18, "wavenumbers_cm-1": "451 452 556", "it_and_its_neighbours_Å": "F 0.00 0.00 -3.42; Ru 0.00 0.00 -1.45; Ru 0.00 1.80 -4.29; Ru -1.56 -0.90 -4.29; Ru 1.56 -0.90 -4.29"}}}, "barriers": {"rates": "By transition-state theory for one atom, at kT/h over the highest in free energy of the top and the two states, with no tunnelling or count of equivalent paths. Only that atom vibrates, harmonically and as in rev-vdW-DF2, with modes under 50 cm⁻¹ raised to that. At a top it has the two modes across its own motion.", "°C": [200, 300, 400], "from the face to the deep state": {"route": "PET-MAD's route has 2 saddles, of which DFT tried the highest 1.", "inward": {"barrier_eV": {"rev-vdW-DF2": 7.74, "RPBE": 7.73, "BEEF-vdW": 7.57, "r²SCAN+rVV10": 7.89, "range": "0.32 eV, 4% of their mean size"}, "rev-vdW-DF2_zero_point_change_to_the_top_eV": 0.05, "rev-vdW-DF2_prefactor_at_300_°C_per_s": "4.2e+11", "log10_rate_constant_per_s": {"rev-vdW-DF2": [-71.3, -56.9, -46.7], "RPBE": [-71.2, -56.8, -46.7], "BEEF-vdW": [-69.6, -55.4, -45.5], "r²SCAN+rVV10": [-72.9, -58.2, -47.9], "range": [3.3, 2.8, 2.4]}}, "outward": {"barrier_eV": {"rev-vdW-DF2": 1.33, "RPBE": 1.3, "BEEF-vdW": 1.26, "r²SCAN+rVV10": 1.45, "range": "0.19 eV, 14% of their mean size"}, "rev-vdW-DF2_zero_point_change_to_the_top_eV": -0.01, "rev-vdW-DF2_prefactor_at_300_°C_per_s": "6.2e+12", "log10_rate_constant_per_s": {"rev-vdW-DF2": [-1.3, 1.2, 2.9], "RPBE": [-1.0, 1.4, 3.1], "BEEF-vdW": [-0.6, 1.8, 3.4], "r²SCAN+rVV10": [-2.6, 0.1, 2.0], "range": [2.0, 1.7, 1.4]}}, "top_in_rev-vdW-DF2": {"depth_Å": 1.82, "height_over_the_clean_face's_outermost_atoms_Å": -2.07, "nearest_neighbours_Å": {"Ru": [1.88, 1.88, 1.88]}, "bader_charge_e": -0.67, "largest_move_of_a_film_atom_Å": 0.32, "strain_energy_of_the_film_without_its_guests_on_the_structures_mesh_eV": 3.0, "wavenumbers_cm-1": "677 679", "it_and_its_neighbours_Å": "F 0.00 0.00 -2.07; Ru -1.63 -0.94 -2.07; Ru 0.00 1.88 -2.06; Ru 1.63 -0.94 -2.06"}, "minima_on_its_two_sides_in_rev-vdW-DF2": {"outer": {"is": "on the face", "depth_Å": -1.97, "eV_against_the_top_on_the_structures_mesh": -7.65}, "inner": {"is": "deep", "depth_Å": 3.11, "eV_against_the_top_on_the_structures_mesh": -1.06}}}}, "run_times": ["rev-vdW-DF2 single points on a crystal at several volumes in VASP (2 atoms): 370 s on 16 vCPUs (AMD EPYC).", "RPBE single points on a crystal at several volumes in VASP (2 atoms): 45 s on 16 vCPUs (AMD EPYC).", "BEEF-vdW single points on a crystal at several volumes in VASP (2 atoms): 384 s on 16 vCPUs (AMD EPYC).", "r²SCAN+rVV10 single points on a crystal at several volumes in VASP (2 atoms): 132 s on 16 vCPUs (AMD EPYC).", "a search with the learned potential PET-MAD, 5 runs (54 to 55 atoms): 18 to 271 s each on 16 vCPUs (AMD EPYC, Intel Xeon).", "rev-vdW-DF2 relaxation of a slab in VASP, with the learned potential PET-MAD choosing the steps, 12 runs (54 to 55 atoms): 692 to 6,743 s each on 16 vCPUs (AMD EPYC, Intel Xeon).", "rev-vdW-DF2 single point on a slab in VASP, with Bader's charges by critic2, 5 runs (54 to 55 atoms): 495 to 1,270 s each on 16 vCPUs (AMD EPYC, Intel Xeon).", "RPBE, BEEF-vdW and r²SCAN+rVV10 single points on a slab in VASP, 4 runs (54 to 55 atoms): 2,316 to 4,473 s each on 16 vCPUs (AMD EPYC, Intel Xeon).", "rev-vdW-DF2 test for spin in VASP (54 atoms): 2,623 s on 16 vCPUs (AMD EPYC).", "rev-vdW-DF2 test for spin, force constants of a guest, and single point without it in VASP, 3 runs (55 atoms): 3,770 to 4,515 s each on 16 vCPUs (AMD EPYC).", "rev-vdW-DF2 search for a saddle in VASP, with the learned potential PET-MAD choosing the steps (55 atoms): 1,766 s on 16 vCPUs (AMD EPYC).", "rev-vdW-DF2 relaxations from a saddle's two sides in VASP, with the learned potential PET-MAD choosing the steps (55 atoms): 5,577 s on 16 vCPUs (AMD EPYC).", "rev-vdW-DF2 relaxation of a molecule, and its single points in four functionals, in VASP, 2 runs (2 atoms): 132 to 278 s each on 16 vCPUs (AMD EPYC, Intel Xeon)."]}